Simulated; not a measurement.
{"step": "SiH2Cl2* → SiH2Cl* + Cl*", "covered_by": "(EtCp)*, 5 in the cell, or 3.4 a nm²", "abbreviations": {"EtCp": "ethylcyclopentadienyl, C7H9"}, "face": "CoSi₂(111)", "about": "Part of a network of reactions for the thermal atomic layer deposition of CoSi2 on itself. The slab was cut from the crystal at rev-vdW-DF2's lattice (a = 5.349 Å), and is 10.7 Å thick, with its lowest 50% of atoms held and Si outermost. In rev-vdW-DF2 it had the lowest surface energy of 18 endings of 9 low-index faces that aren't polar, each in its smallest cell, at chemical potentials midway between those of the film's equilibria with its two neighbouring solids. In rev-vdW-DF2's tests of this slab with Cl, CO and an adatom, a finer k-mesh than the energies' moved an energy of adsorption by up to 0.02 eV (1.6%), a wider cell (where the site was the same) by 0.01 eV (1.2%), and more held layers by 0.09 eV (7.5%), where the percentages are of those energies' mean size.", "method": "Plane-wave PAW DFT in our DFT code. rev-vdW-DF2 made the structures and vibrations, from starts that learned potentials proposed, and r²SCAN+rVV10, optB88-vdW and RPBE are single points on those structures. optB88-vdW is close kin to rev-vdW-DF2, so their agreement shows little. RPBE has no dispersion, so it binds large fragments too weakly, to the slab and to each other. A star marks what is adsorbed. Energies are electronic, with no zero-point energy unless they say so. PET-MAD ran with D3 dispersion. The slab is Co48Si96, with its lowest 72 atoms held, in a cell of 1.49 nm² by 30 Å, with a dipole correction. Its k-mesh is 2×2 shifted for structures and 3×3 shifted for energies, which are extrapolated from a Gaussian smearing of 0.2 eV. Each energy had a search for lower electronic states. rev-vdW-DF2's also tested for a magnet, and the other methods have spin only where it found one. In a bond or a structure the slab's atoms are marked (s) and the layer's (l), and z is from the slab's highest atom under the layer alone. Atoms count as bonded within 1.22 times the sum of their covalent radii plus 0.1 Å, and hollows of different stacking aren't told apart. Wavenumbers are with the slab held still, so by the reduced mass the stretch of a bond to one of its atoms is too low, by up to about half where that atom is much the lighter. The layer is held still too, so the stretch of a heavy atom's bond to one of its light atoms can be several times too low. The layer's copies are spectators, and whatever the equation names is added to them. Every structure has that same count, which stay whole on the slab but are arranged anew, and its energy is taken against the layer alone, as its own search arranged it, which needn't be the lowest way. What is added can squeeze the spectators into the rest of a small cell, which can cost more than on a wide face at this coverage. Only a metal atom that is added, bare or in a complex, may bond to spectators, and not if one of its ligands is their like. Any other bond to one counts as another species, and so as another step. Whether such a layer would form, or last at a process's temperature, isn't tested here. Each reactant and product is at its lowest found, in a cell of its own with the whole layer. But SiH2Cl2* was sought by landing the free molecule, so a lower form may lie behind a barrier. A path may pass through such a form, and the values still count from the given one.", "the_layer_alone_in_rev-vdW-DF2": {"copies_by_their_bonds": {"C to 1 Co and 1 Si (×2); C to 1 Si": 1, "C to 1 Co and 1 Si; C to 1 Si (×2)": 1, "C to 1 Co; C to 1 Co and 1 Si; C to 1 Si": 1, "C to 1 Co; C to 1 Si (×2)": 1, "C to 1 Si": 1}}, "search": "The learned potential PET-MAD began 18 scans and 40 guesses with the bonds half made, tried tops in 80 further arrangements of the spectators, and refined the lowest. DFT tried 2 of its lowest paths, and a lower one may exist. Moves between sites, of the spectators too, are taken to be faster than the step.", "known_errors": ["Against 15 barriers of small molecules on Ru, Rh, Ir and NiAl, derived from measurements (three are those of functionals that match molecular beams, one of them RPBE), the mean absolute error was 0.41 eV (46% of the mean size) in rev-vdW-DF2, 0.50 (55%) in r²SCAN+rVV10, 0.35 (39%) in optB88-vdW and 0.16 (18%) in RPBE. On average rev-vdW-DF2 put the 7 from the gas 0.56 eV (77%) too low, the 5 splittings on the surface 0.29 eV (31%) too low and the 3 recombinations 0.28 eV (22%) too high. In rev-vdW-DF2, 29 differences between them of over 0.2 eV (0.87 on average) were 58% off, and 86% had the right sign. So rev-vdW-DF2 missed our pass mark (0.2 eV and 25%, with differences under 50% off and 85% right in sign). RPBE met it. Trends between faces are barely tested. No measured case had a halogen, a precursor or a large ligand, or was on Mo or a silicide.", "That check is of clean faces. Among spectators only two values were checked, water's binding among O on Ru and CO's barrier to burning among O on Rh (with 0.44 of a layer, against the measured 0.5), and the mean absolute error was 0.18 eV (20% of the mean size) in rev-vdW-DF2, 0.33 (37%) in r²SCAN+rVV10, 0.18 (21%) in optB88-vdW and 0.27 (30%) in RPBE. These are too few for a pass.", "A lower arrangement may exist. A fragment that is no step's reactant has seldom had such a start.", "Of 161 random states and tops on covered faces, a search twice as long from another seed found one lower by over 0.1 eV for 29 (18%), by 1.12 eV at most, and only a higher one for 25. It found one for 1 of the 2 that had none.", "In 14 random cases with no spin in the narrower cells, VASP's r²SCAN+rVV10 gave the saddles' heights over their two ends within 0.008 eV of this program's on average (1.0% of their mean size), and 0.04 eV at worst."], "outcome": "On the lowest proposed path DFT couldn't converge this step's saddle, so the barrier is only an estimate, which may be too high or too low. The top is no stationary point: DFT relaxed it with its reacting coordinates held where PET-MAD's path was highest, and with springs on any other bond within the adsorbate that was about to part. ", "top_above_the_reactants_eV": {"clean": {"rev-vdW-DF2": 0.79, "r²SCAN+rVV10": 0.86, "optB88-vdW": 0.88, "RPBE": 1.01}}, "top_above_the_free_molecule_eV": {"clean": {"rev-vdW-DF2": 0.44, "r²SCAN+rVV10": 0.49, "optB88-vdW": 0.43, "RPBE": 1.19}}, "top_above_the_products_eV": {"clean": {"rev-vdW-DF2": 1.54, "r²SCAN+rVV10": 1.83, "optB88-vdW": 1.47, "RPBE": 1.41}}, "reaction_energy_eV": {"covered": {"r²SCAN+rVV10": 0.31, "optB88-vdW": 0.4, "RPBE": 1.18, "signs": "agree"}, "clean": {"rev-vdW-DF2": -0.74, "r²SCAN+rVV10": -0.97, "optB88-vdW": -0.59, "RPBE": -0.4}}, "in_rev-vdW-DF2": {"apart": {"SiH2Cl2*": "it lies clear of the slab", "Cl*": "Cl to 1 Si", "SiH2Cl*": "Si to 1 Co and 2 Si"}, "at_the_top": {"bonds_to_the_slab_Å": {"Cl1–Si(s)": [2.36], "Cl1–Co(s)": [2.51]}, "own_bonds_Å": {"Si2–H3": 1.5, "Si2–H4": 1.51, "Si2–Cl5": 2.11}, "bader_charge_e": -0.69, "bader_charges_e": {"Cl1": -0.59, "Si2": 1.9, "H3": -0.62, "H4": -0.63, "Cl5": -0.74}, "work_function_eV": {"the_layer_alone": 3.71, "with_it": 4.3}, "moment_of_the_cell_μB": 0.59, "wavenumbers_cm-1": "21i 24 67 72 81 100 126 178 186 452 672 677 869 2024 2106", "to_the_nearest_spectators_Å": ["Cl1–H(l) 2.45", "H4–H(l) 2.74", "Si2–H(l) 2.80"]}}, "notes": ["Some of the clean face's values are from a cell of another width.", "The top's structure and vibrations were found without spin. Its single point has spin, which lowers it by 0.02 eV in rev-vdW-DF2.", "In RPBE the reactant lies above the free molecule at this structure, so barriers and rates from that state mean little there."], "run_times": ["a search for a fragment's layers with the learned potential PET-MAD (272 atoms): 11,290 s on 16 vCPUs (AMD EPYC).", "anneals by molecular dynamics, and relaxations with a learned potential, and not DFT (224 atoms): 123 s on one shared H100.", "relaxations with a learned potential, and not DFT (224 atoms): 2 s on one shared H100.", "rev-vdW-DF2 relaxation of a slab in our DFT code, 4 runs (224 atoms): 333 to 843 s each on 16 vCPUs (AMD EPYC, Intel Xeon).", "rev-vdW-DF2 single point on a slab in our DFT code, with a search for lower electronic states, 3 runs (224 to 229 atoms): 294 to 638 s each on 32 vCPUs (AMD EPYC, Intel Xeon).", "a search for a fragment's poses with the learned potential PET-MAD (149 atoms): 615 s on 16 vCPUs (AMD EPYC).", "a search for a step's saddles with the learned potential PET-MAD, 2 runs (149 to 229 atoms): 2,669 to 6,842 s each on 16 vCPUs (AMD EPYC).", "a search for a fragment's poses among spectators with the learned potential PET-MAD (229 atoms): 1,510 s on 16 vCPUs (AMD EPYC).", "rev-vdW-DF2 search for a saddle and its ends in our DFT code, with the learned potential PET-MAD choosing the steps (229 atoms): 12,408 s on 16 vCPUs (Intel Xeon).", "r²SCAN+rVV10 single point on a slab in our DFT code, with a search for lower electronic states, 2 runs (224 to 229 atoms): 232 to 827 s each on 32 vCPUs (AMD EPYC).", "optB88-vdW single point on a slab in our DFT code, with a search for lower electronic states, 2 runs (224 to 229 atoms): 71 to 575 s each on 32 vCPUs (AMD EPYC).", "RPBE single point on a slab in our DFT code, with a search for lower electronic states, 2 runs (224 to 229 atoms): 40 to 478 s each on 32 vCPUs (AMD EPYC).", "rev-vdW-DF2 single point on a slab in our DFT code, with a search for lower electronic states (224 atoms): 77 s on 16 vCPUs (Intel Xeon).", "rev-vdW-DF2 force constants of an adsorbate by finite differences in our DFT code (229 atoms): 827 s on 16 vCPUs (AMD EPYC)."]}